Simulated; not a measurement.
{"formula": "ZnO", "space_group": "P6_3mc", "property": "piezoelectric response", "method": {"name": "r²SCAN, from the Berry phases and stresses of strained cells, the Born charges and the vibrations at Γ, at 0 K", "program": "dft", "known_error": "In our tests of r²SCAN on three crystals like wurtzite, d₃₃ was 2 to 20% from the measured one, and a soft crystal's coefficients, or those whose electrons' and atoms' parts largely cancel, can be much further off."}, "notes": ["The coefficients are the independent ones of one domain, in Voigt's notation, with x along a and y in the plane of a and b. e is for a held strain, and d for a free crystal.", "The remaining notes are on the crystal's structure and ground state.", "A crystal with this formula and space group has been made, but this one began from another, predicted structure, and needn't have the same arrangement of atoms.", "The gap of an oxide of Zn, Cd, In or tetravalent Sn in r²SCAN is often half the real one."], "structure": {"cell": {"a": 3.223, "c": 20.989}, "sites": [["Zn", "2a", 0, 0, 0], ["Zn", "2b", "1/3", "2/3", 0.1251], ["Zn", "2b", "1/3", "2/3", 0.3749], ["Zn", "2b", "1/3", "2/3", 0.7501], ["O", "2a", 0, 0, 0.094], ["O", "2b", "1/3", "2/3", 0.2191], ["O", "2b", "1/3", "2/3", 0.469], ["O", "2b", "1/3", "2/3", 0.8439]], "relaxed_in": "r²SCAN", "starting_structure": "a calculated one from the Open Quantum Materials Database"}, "values": {"largest_longitudinal_e_C_per_m2": 1.06, "largest_longitudinal_d_pC_per_N": 8.3, "largest_shear_d_pC_per_N": 13.9, "size_of_hydrostatic_d_pC_per_N": 0.0, "largest_longitudinal_g_mV_m_per_N": 86.3, "largest_thickness_coupling_k2_percent": 5.4, "largest_shear_thickness_coupling_k2_percent": 9.9, "largest_clamped_film_e31f_C_per_m2": 1.01, "largest_harvesting_figure_GPa": 11.7, "e_C_per_m2": {"e15": -0.5, "e31": -0.53, "e33": 1.06}, "d_pC_per_N": {"d15": -13.9, "d31": -4.1, "d33": 8.3}, "elastic_constants_GPa": {"C11": 210, "C12": 134, "C13": 108, "C33": 236, "C44": 35.8}}, "ground_state": {"method": "r²SCAN", "program": "dft", "energy_above_hull_meV_per_atom": 7, "magnetic_order": "none"}, "notes_on_the_results": {"notes": ["The longitudinal e is largest in size along c, at +1.06 C/m². Of that, −0.78 comes from the electrons with the atoms held, and +1.84 from the atoms' shifts, which follow the vibration at 387 cm⁻¹ (80% O and 20% Zn, by kinetic energy).", "A plate's most nearly longitudinal thickness vibration has a coupling k² of up to 5.4%, with the plate's normal along c. Along it, the static permittivity with the cell held is 9.3, and the stiffness against stretching is 236 GPa. A shear thickness vibration's k² is up to 9.9%, with the normal along any direction 32° from c. Its motion is along (x, y, z) = (0.90, 0.00, −0.43) if the normal lies between x and z, with an e of 0.69 C/m² in size and a stiffness at zero field of 52.0 GPa. The static permittivity along that normal is 9.3.", "In a film that its substrate holds in the plane, the transverse coefficient e₃₁,f, which is the charge on its faces for a stretch in the plane, is up to 1.01 C/m² in size, with the film's normal along c. With that normal, e₃₁,f is −1.01 C/m² for any stretch in the plane. Of the −1.01, +0.74 comes from the electrons with the atoms held, and −1.75 from the atoms' shifts, which follow the vibration at 387 cm⁻¹ (80% O and 20% Zn, by kinetic energy). The harvesting figure e₃₁,f²/ε is up to 11.7 GPa, with the normal along c, where the film's relative permittivity is 9.9.", "In size, the largest longitudinal d is 8.3 pC/N, along c. The largest voltage coefficient g of a plate with electrodes on its faces, which is d over the free crystal's permittivity, both along its normal, is 86.3 mV m/N, along c. The largest shear coefficient of any cut is 13.9 pC/N in size, with the field along any direction normal to c, and the shear in a plane that contains the field. The hydrostatic coefficient, which is the polarisation that an equal pressure on all sides gives, is 0.0 pC/N in size. For a field along the polar axis, in whichever sense gives the larger result, the least of the three principal strain coefficients is −4.1 pC/N.", "The remaining notes are on the crystal's structure and ground state.", "The crystal lies 7 meV per atom above another structure of this formula, a measured one (COD 2300450) in space group P6_3mc too but with its atoms arranged differently."]}, "run_times": {"this_property": ["r²SCAN DFPT Γ-point phonons, permittivity and Born charges with their ground state (16 atoms, 200 k-points, further k-points of its own for the field's response): 96 s on 16 vCPUs (AMD EPYC).", "r²SCAN single point with Berry-phase polarisation, 3 runs (16 atoms, 200 k-points): 63 to 64 s each on 4 vCPUs (AMD EPYC), summing to 3.2 min.", "r²SCAN single point with Berry-phase polarisation, 2 runs (16 atoms, 200 k-points): 41 to 42 s each on 16 vCPUs (AMD EPYC).", "Together these used 60 vCPU-minutes."]}}